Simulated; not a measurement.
{"formula": "NaLiGeSe3", "space_group": "Cmcm", "property": "electric field gradients and quadrupole couplings", "method": {"name": "r²SCAN+rVV10", "program": "dft", "known_error": "In our tests on 74 crystals, 83 quadrupole couplings of various elements lay typically 10% from the measured ones, and within 25% four times in five, though small ones can be far off."}, "notes": ["The gradients are for atoms at rest. Vzz is the tensor's principal value of largest size. A coupling is the size of eQVzz/h, for the isotope's tabulated quadrupole moment Q (Stone, IAEA, INDC(NDS)-0833, 2021). A site's number counts its element's sites in the structure's order."], "caution": "The crystal's structure or ground state is in some doubt; see the notes after the results.", "structure": {"cell": {"a": 3.807, "b": 13.546, "c": 10.833}, "sites": [["Na", "4c", 0, 0.2421, 0.25], ["Li", "4a", 0, 0, 0], ["Ge", "4c", 0, 0.5414, 0.25], ["Se", "4c", 0, 0.9241, 0.25], ["Se", "8f", 0, 0.3654, 0.5739]], "relaxed_in": "r²SCAN+rVV10", "starting_structure": "a calculated one from the Alexandria database"}, "values": {"sites": {"Na": {"Vzz_1e21_V_per_m2": 0.54, "asymmetry": 0.04, "Vzz_axis": "along b", "isotope": "23Na", "quadrupole_coupling_size_MHz": 1.37, "highest_NQR_line_MHz": 0.684}, "Li": {"Vzz_1e21_V_per_m2": 0.115, "asymmetry": 0.33, "isotope": "7Li", "quadrupole_coupling_size_MHz": 0.111, "highest_NQR_line_MHz": 0.057}, "Ge": {"Vzz_1e21_V_per_m2": -10.6, "asymmetry": 0.53, "isotope": "73Ge", "quadrupole_coupling_size_MHz": 50.3, "highest_NQR_line_MHz": 8.19}, "Se1": {"Vzz_1e21_V_per_m2": -34.3, "asymmetry": 0.52}, "Se2": {"Vzz_1e21_V_per_m2": 40.2, "asymmetry": 0.07}}}, "ground_state": {"method": "r²SCAN+rVV10", "program": "dft", "energy_above_hull_meV_per_atom": 53, "magnetic_order": "none"}, "notes_on_the_results": {"notes": ["The remaining notes are on the crystal's structure and ground state.", "In r²SCAN+rVV10, a gap as narrow as this crystal's is often half the real one, or less."]}, "run_times": {"this_property": ["r²SCAN+rVV10 single point with electric field gradients (12 atoms, 180 k-points): 38 s on 4 vCPUs (Intel Xeon)."]}}